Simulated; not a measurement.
{"formula": "ErPtSn", "space_group": "P-62m", "property": "surface energy and work function", "of": {"face": "(1 1 -2 1)", "terminations": ["PtSn, with Er at 0.49 Å beneath it as cut", "2 Pt, with 2 Er at 0.26 Å beneath it as cut"]}, "method": {"name": "r²SCAN on a slab", "program": "our DFT code", "known_error": "In our r²SCAN tests, work functions were 0.2 eV too low on average and up to 0.7 (37 faces of 16 crystals), and five elements' mean surface energies within 21% of measurement; compounds' are untested."}, "notes": ["The surface stress is rough: in our test on one face of a metal, it went from 0.8 to 1.9 N/m with the mesh and the thickness.", "The cut breaks 12.8 Er–Sn (3.19 to 3.30 Å), 10.0 Er–Pt (3.01 Å), 7.1 Pt–Sn (2.77 to 2.79 Å) and 2.9 Sn–Sn (3.35 Å) bonds per nm², for the two new faces together.", "The slab's two sides differ, so its energy and stress are their means, and any pair of numbers is in the order of the terminations.", "The slab is bare and stoichiometric. A learned potential (PET-OMat) chose its cut and starting positions, from which r²SCAN relaxed it, with its middle held. A reconstruction may have been missed, and no other thickness was tried.", "The values leave out spin–orbit coupling.", "The remaining notes are on the crystal's structure and ground state.", "Er is calculated as trivalent, with its 4f electrons held in the core, so their moment and levels are left out. Its PAW file is pslibrary's, regenerated with an added f projector that was set by agreement with VASP.", "The ground state's values with spin–orbit coupling are our DFT code's without it, plus the changes that VASP finds in r²SCAN, since our DFT code can't add it with our PAW files that hold 4f electrons in the core."], "caution": "The crystal's structure or ground state is in some doubt; see the notes after the results.", "structure": {"cell": {"a": 7.437, "c": 3.973}, "sites": [["Er", "3f", 0.4046, 0, 0], ["Pt", "1a", 0, 0, 0], ["Pt", "2d", "1/3", "2/3", 0.5], ["Sn", "3g", 0.74, 0, 0.5]], "relaxed_in": "r²SCAN", "starting_structure": "a calculated one from the Materials Project", "slab": {"atoms": 36, "thickness_A": 10.9, "surface_cell": {"a": 8.43, "b": 8.43, "gamma": 99.6}}}, "values": {"mean_surface_energy_J_per_m2": 1.14, "work_function_eV": [4.29, 3.72], "mean_tensile_surface_stress_averaged_over_directions_N_per_m": 1.7, "outer_atoms_move_out_from_slab_middle_A": [{"Pt": -0.18, "Sn": 0.05}, {"Pt": -0.3}]}, "ground_state": {"method": "r²SCAN", "program": "our DFT code", "energy_above_hull_meV_per_atom": 0, "magnetic_order_without_4f_moments": "none"}, "notes_on_the_results": {"notes": ["The remaining notes are on the crystal's structure and ground state.", "Learned potentials relaxed some other structures of this formula and put them higher, and DFT didn't calculate them, so one may still be lower."]}, "run_times": {"this_property": ["The learned potential PET-OMat, first guess at the structure, which DFT may not use (9 atoms): 8 s on 4 vCPUs (AMD EPYC).", "The learned potential PET-OMat, screening and relaxations of candidate slabs, 3 runs (at most 112 atoms): from 27 s (1 face) to 2.5 min (11 faces) on 16 vCPUs (Intel Xeon), summing to 3.6 min.", "Our DFT code, r²SCAN relaxation in a fixed cell, 3 runs (cell with vacuum): from 15 s (18 atoms, 50 k-points, 4 steps) to 2.1 min (36 atoms, 25 k-points, 5 steps) on 16 vCPUs, summing to 3.2 min.", "Our DFT code, r²SCAN single point, 3 runs (cell with vacuum): from 37 s (36 atoms, 49 k-points) to 45 s (18 atoms, 112 k-points) on 16 vCPUs, summing to 2.0 min.", "Our DFT code, r²SCAN single point, 3 runs (9 atoms): from 48 s (1,088 k-points) to 3.0 min (1,176 k-points) on 4 vCPUs (Intel Xeon), summing to 6.7 min.", "Together these used 2.8 vCPU-hours.", "These runs were for 3 cuts of its faces together."]}}